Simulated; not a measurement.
{"formula": "K2Sn(BO3)2", "space_group": "R-3m", "property": "orbital make-up of the electronic states", "method": {"name": "r²SCAN, with Löwdin's projections of the states", "program": "our DFT code", "known_error": "In our tests on 61 crystals, our DFT code and VASP agreed within 0.05 eV on a centre and 1 point on a share nine times in ten, but another choice of orbitals often changes a share by 10 to 60% of itself, and typically moves a centre by 0.1 eV, or by 0.3 for an early metal's d and 0.7 for a metal's p."}, "notes": ["Our DFT code projects the states on free atoms' orbitals, made orthogonal by Löwdin's method, and our own script averages over energy, so counts and shares are approximate.", "A shell's centre is the mean energy of the middle 80% of its filled states, over all its element's atoms, and its marks are the means around their 10% and 90% points. Its count includes its share of the bonds, so a formally empty shell has one too.", "What a shell has below the lowest energy that is counted, as in the 2s bands of N, O and F, is left out, so its count can be short.", "Energies are from the valence-band top, and states are counted down to −12 eV, or −17 for K 3p and Sn 5s. A shell may have gaps between its marks, so its centre is a mean and needn't be a level. Weight in a distant band can pull a mark far out, and the centre too.", "The shares of the highest filled and the lowest empty state are means over any states that are degenerate with them. Those within 0.3 eV can differ, since a flatter band nearby can outweigh that state.", "The rest of the states lies in shells that aren't named, such as most elements' outer s, or in no orbital, as between the atoms. Most metals' empty p shells aren't projected on, so their neighbours' counts and shares take in part of that weight.", "These states are calculated without spin–orbit coupling, which would split Sn 5p.", "The remaining notes are on the crystal's structure and ground state.", "The gap in r²SCAN is typically 20 to 30% too narrow, by our tests."], "structure": {"cell": {"a": 5.203, "c": 17.606}, "sites": [["K", "6c", 0, 0, 0.2075], ["Sn", "3a", 0, 0, 0], ["B", "6c", 0, 0, 0.4005], ["O", "18h", 0.1528, 0.8472, 0.596]], "relaxed_in": "r²SCAN", "starting_structure": "a calculated one, made by putting other elements into a structure from the Materials Project or the Crystallography Open Database and relaxing it with the learned potential PET-OMat"}, "values": {"filled_shells": {"K 3p": {"electrons_per_atom": 6.0, "centre_eV": -11.89, "lower_mark_eV": -12.1, "upper_mark_eV": -11.6}, "Sn 5s": {"electrons_per_atom": 0.6, "centre_eV": -8.28, "lower_mark_eV": -9.1, "upper_mark_eV": -4.8}, "Sn 5p": {"electrons_per_atom": 1.0, "centre_eV": -5.52, "lower_mark_eV": -7.2, "upper_mark_eV": -2.4}, "B 2p": {"electrons_per_atom": 1.0, "centre_eV": -4.7, "lower_mark_eV": -6.6, "upper_mark_eV": -3.2}, "O 2p": {"electrons_per_atom": 5.0, "centre_eV": -2.98, "lower_mark_eV": -6.6, "upper_mark_eV": -0.9}}, "shares_within_0.3_eV_of_the_valence_band_top_percent": {"O 2p": 99, "the rest": 1}, "shares_within_0.3_eV_of_the_conduction_band_bottom_percent": {"Sn 5s": 41, "B 2p": 18, "O 2p": 8, "the rest": 33}, "shares_of_the_highest_filled_state_percent": {"O 2p": 100}, "shares_of_the_lowest_empty_state_percent": {"Sn 5s": 41, "B 2p": 18, "O 2p": 6, "the rest": 36}}, "ground_state": {"method": "r²SCAN", "program": "our DFT code", "energy_above_hull_meV_per_atom": 5, "magnetic_order": "none"}, "notes_on_the_results": {"notes": ["The highest energy at which K 3p holds most of the states is −11.59 eV, and the next band begins 2.10 eV above that."]}, "run_times": {"this_property": ["Our DFT code, r²SCAN single point with density of states (11 atoms, 6×6×6 k-mesh, 13×13×13 k-mesh for the density of states): 14 s on 16 vCPUs (Intel Xeon)."]}}